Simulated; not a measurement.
{"formula": "WTeSe", "space_group": "C2/m", "property": "lattice thermal conductivity", "of": {"temperature_K": 600}, "method": {"name": "the phonons' Boltzmann equation with three-phonon, four-phonon and isotope scattering but none by electrons, and wave-like tunnelling between branches, on forces from r²SCAN+rVV10", "program": "The DFT code, phono3py 4.13 and FourPhonon 1.3, with our own scripts for the force constants", "known_error": "In our test on six metals, against the lattice's part in published calculations that have the electrons' scattering, three came within 15% and three were about 2 to 4 times too high, and four carbides and nitrides that we checked for their high values were 4 to 9 times too high."}, "notes": ["Te and Se are ordered here on sites with like surroundings, over which a real sample may mix them at random. The conductivity is the ordered model's. Scattering by disorder is left out, so the disordered alloy's may be several times lower, above all where it mixes unlike masses.", "The conductivity is a mean over directions, for the perfect lattice as it is at 0 K, whether or not that survives to this temperature.", "The force constants were fitted to the forces in 244 randomly displaced supercells, without the long-range forces of Born charges, which need a gap.", "Across weak bonds the value is the least sure: in three layered crystals, other random supercells moved it by 11 to 24%, and the ratio of the best direction to the worst by up to 37%.", "The strongest bonds set the cubic forces' share, which says little of a loosely held atom.", "The carriers' medians are weighted by the heat that each mode carries, and that of the free path needn't be the product of the other two. These medians follow whichever modes still carry the heat, so more scattering can raise them.", "The carriers' speed along a direction is only its part that way, and the figures that name no direction are of the mean.", "Branches are counted from the lowest at each wavevector.", "The phonons' mesh has 2,090 wavevectors, and a listed mode's share of the heat is that of all its equivalent wavevectors together. The modes nearest Γ also stand for the longer waves that the mesh misses, so their shares, and those of the lowest frequencies, depend on the mesh.", "Tunnelling between branches is in the conductivity, and is left out of the shares of the heat and of the medians.", "The grains' walls are taken to scatter every phonon. The values by axis within one grain include tunnelling.", "The heat capacity and the diffusivity too are the vibrations' alone.", "The supercells' electrons are smeared by 0.2 eV, which weakens any anomaly that comes from the Fermi surface.", "Wavevectors q are in the reciprocal axes of the conventional cell.", "The values leave out spin–orbit coupling."], "caution": "The crystal's structure or ground state is in some doubt; see the notes after the results.", "values": {"conductivity_W_per_m_K": 4.6, "conductivity_by_axis_W_per_m_K": {"a": 1.9, "b": 4.9, "c": 8.3}, "principal_conductivities_W_per_m_K": [0.58, 4.9, 8.3], "isotopically_pure_conductivity_W_per_m_K": 4.6, "conductivity_in_100_nm_grains_W_per_m_K": 3.3, "conductivity_by_axis_within_one_100_nm_grain_W_per_m_K": {"a": 1.3, "b": 3.8, "c": 5.8}, "frequency_below_which_heat_is_carried_in_100_nm_grains_cm-1": {"50%": 58, "90%": 113}, "percent_of_heat_by_the_lowest_three_branches_in_100_nm_grains": 76, "lattice_thermal_diffusivity_mm2_per_s": 2.7, "isochoric_heat_capacity_MJ_per_m3_K": 1.71, "heat_carriers": {"median_free_path_nm": 28, "median_speed_km_per_s": 2.2, "median_lifetime_ps": 9.7, "percent_of_heat_capacity_that_carries_half_the_heat": 2.6}, "heat_carriers_along_the_best_direction": {"median_speed_km_per_s": 2.2, "median_lifetime_ps": 10, "percent_of_heat_capacity_that_carries_half_the_heat": 1.5}, "heat_carriers_along_the_worst_direction": {"median_speed_km_per_s": 1.0, "median_lifetime_ps": 62, "percent_of_heat_capacity_that_carries_half_the_heat": 0.06}, "frequency_below_which_heat_is_carried_cm-1": {"50%": 47, "90%": 102}, "percent_of_heat_by_frequency_cm-1": {"0 to 20": 12, "20 to 40": 28, "40 to 60": 21, "60 to 80": 17, "80 to 100": 11, "100 to 120": 5, "120 to 140": 3, "over 140": 4}, "percent_of_heat_by_branch": {"1": 25, "2": 22, "3": 34, "4": 8, "5": 4, "6": 1, "7 to 18": 6}, "modes_that_carry_the_most_heat": [{"branch": 3, "at": "q = (2/11, 0, −1/11)", "equivalent_wavevectors": 2, "frequency_cm-1": 22, "speed_km_per_s": 4.5, "lifetime_ps": 59, "percent_of_heat": 1.4}, {"branch": 3, "at": "q = (1/55, 0, 1/11)", "equivalent_wavevectors": 2, "frequency_cm-1": 23, "speed_km_per_s": 4.5, "lifetime_ps": 52, "percent_of_heat": 1.2}, {"branch": 2, "at": "q = (1/5, 1/19, 0)", "equivalent_wavevectors": 4, "frequency_cm-1": 15, "speed_km_per_s": 2.7, "lifetime_ps": 72, "percent_of_heat": 1.1}, {"branch": 3, "at": "q = (1/5, 0, 0)", "equivalent_wavevectors": 2, "frequency_cm-1": 9, "speed_km_per_s": 1.9, "lifetime_ps": 300, "percent_of_heat": 1.1}, {"branch": 3, "at": "q = (1/55, 1/19, 1/11)", "equivalent_wavevectors": 4, "frequency_cm-1": 31, "speed_km_per_s": 4.3, "lifetime_ps": 27, "percent_of_heat": 1.0}, {"branch": 2, "at": "q = (0, 1/19, 0)", "equivalent_wavevectors": 2, "frequency_cm-1": 14, "speed_km_per_s": 2.7, "lifetime_ps": 94, "percent_of_heat": 0.9}, {"branch": 3, "at": "q = (2/11, 1/19, −1/11)", "equivalent_wavevectors": 4, "frequency_cm-1": 31, "speed_km_per_s": 4.3, "lifetime_ps": 23, "percent_of_heat": 0.9}, {"branch": 2, "at": "q = (1/55, 0, 1/11)", "equivalent_wavevectors": 2, "frequency_cm-1": 13, "speed_km_per_s": 2.6, "lifetime_ps": 110, "percent_of_heat": 0.9}], "heat_capacity_weighted_anharmonic_linewidth_percent_of_frequency": 1.4, "cubic_forces_at_classical_thermal_displacements_percent_of_harmonic": 20, "four_phonon_percent_of_heat_carrying_phonons_scattering": 4, "tunnelling_percent_of_conductivity": 1}, "structure": {"cell": {"a": 15.1, "b": 3.351, "c": 6.243, "beta": 114.61}, "sites": [["W", "4i", 0.2428, 0, 0.316], ["Te", "4i", 0.1385, 0, 0.8187], ["Se", "4i", 0.386, 0, 0.7168]], "relaxed_in": "r²SCAN+rVV10", "starting_structure": "a calculated one from the Alexandria database"}, "ground_state": {"method": "r²SCAN+rVV10", "program": "dft", "energy_above_hull_meV_per_atom": 16, "magnetic_order": "none"}, "notes_on_the_results": {"notes": ["The direction of the lowest principal value lies along the normal to b and c.", "In r²SCAN+rVV10 the crystal has no gap, or one of under 0.1 eV. Heat that electrons carry, which is most of a good metal's, is left out, and so is their scattering of phonons. In our test, InAs, InSb and black phosphorus, whose calculated gaps are under 0.1 eV, came within 13% of their measured conductivities. Cu, TiC and θ-TaN came within 15% of the lattice's part in published calculations that have that scattering, but W was 4 times as high. Al was about 2 to 3.5 times as high as published even without it. TiN, HfN, TaC and NbC, which were checked for their high values, were 4 to 9 times as high as published lattice parts.", "The conductivity would be 5% higher without four-phonon scattering, and 6% lower in the relaxation-time approximation.", "Our own correction for the longest sound waves, which phono3py's mesh samples poorly, gives 6% of the conductivity.", "By the fitted force constants, the lowest optical mode at Γ is 103 cm⁻¹, moving the atoms mostly along b, with 97% of its kinetic energy on Te; and the lowest mode of the waves that double the cell, at the zone-boundary point q = (1, 0, 0), is 16 cm⁻¹, moving the atoms mostly along c, with 48% of its kinetic energy on W, 33% on Te and 19% on Se. Under 40 cm⁻¹ the fit can be off by tens of cm⁻¹, and can hide a weak instability. A mode can be low because its atoms are heavy, so these shares needn't show which atom is held most loosely.", "A separate calculation of its harmonic spectrum, by frozen waves, found no imaginary mode at its own wavevectors.", "The remaining notes are on the crystal's structure and ground state.", "Learned potentials relaxed some other structures of this formula and put them higher, and DFT didn't calculate them, so one may still be lower."]}, "run_times": {"this_property": ["Drawing of randomly displaced supercells: 2 s on 4 vCPUs (AMD EPYC).", "r²SCAN+rVV10 single point, 248 runs: from 6 s (18 atoms, 36 k-points) to 40 s (30 atoms, 60 k-points) on 16 vCPUs, summing to 79 min.", "phono3py and FourPhonon, phonon Boltzmann transport with three-phonon scattering and randomly sampled four-phonon processes, after a fit of force constants to given forces (6 atoms, 2,090 three-phonon q-points): 5.1 min on 16 vCPUs (Intel Xeon).", "Together these used 22 vCPU-hours."]}}